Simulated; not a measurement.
{"formula": "K2Fe3(P2O7)2·2H2O", "space_group": "P2_1/c", "property": "magnetic ground state among collinear orders", "method": {"name": "r²SCAN+U (U = 2.5 eV on Fe)", "program": "dft", "known_error": "On oxides and halides with a U in our tests, it told rightly whether a magnet has a net moment or is an antiferromagnet in 158 of 184, missed measured ordered moments by 0.3 μB on average, and gave an order to 10 of 11 that really have none. Its competing phases and elements may have used any of our builds. Put on one zero, their energies agreed within 0.13 meV per atom in nine of ten, but about one magnetic run in fifty ended in another state."}, "notes": ["The moments are spins alone, and a site's is that within a sphere whose radius is about 0.4 of its atom's shortest bond.", "A label such as Fe1 counts that element's sites, in the structure's order.", "In our tests on oxides, the gap in r²SCAN with a U missed measured ones by 0.5 eV on average, and was about as often too wide as too narrow."], "caution": "Some of these results are doubtful; see the notes after them.", "structure": {"cell": {"a": 9.095, "b": 8.207, "c": 9.347, "beta": 97.94}, "sites": [["K", "4e", 0.4229, 0.2285, 0.0192], ["Fe", "2a", 0, 0, 0], ["Fe", "4e", 0.1388, 0.6427, 0.9981], ["H", "4e", 0.2193, 0.0362, 0.7298], ["H", "4e", 0.3806, 0.5045, 0.2078], ["P", "4e", 0.0988, 0.1988, 0.2896], ["P", "4e", 0.3041, 0.5638, 0.7319], ["O", "4e", 0.0078, 0.2039, 0.1404], ["O", "4e", 0.0353, 0.079, 0.389], ["O", "4e", 0.1344, 0.1366, 0.8601], ["O", "4e", 0.1848, 0.6254, 0.6128], ["O", "4e", 0.2596, 0.1261, 0.2636], ["O", "4e", 0.2798, 0.4952, 0.1547], ["O", "4e", 0.3053, 0.6526, 0.8747], ["O", "4e", 0.4553, 0.5493, 0.6849]], "relaxed_in": "r²SCAN+U (U = 2.5 eV on Fe)", "starting_structure": "a measured one from the Crystallography Open Database"}, "values": {"magnetic_order": "antiferromagnetic", "kind_of_order_is_decided_in_this_method": true, "net_moment_μB_per_formula_unit": 0.0, "site_moments_μB": {"Fe1": [3.52, -3.52], "Fe2": [3.45, -3.45], "O1": [0.04, -0.04], "O2": [0.04, -0.04], "O4": [0.04, -0.04]}, "list_of_orders": [{"order": "the ground state's order (spins opposed in none of the Fe1–Fe2 pairs at 3.19 Å, all at 4.80 Å and 2/3 of the Fe2–Fe2 pairs at 6.97 Å)", "energy_meV_per_magnetic_atom": -1.4}, {"order": "spins opposed in none of the Fe1–Fe2 pairs at 3.19 Å, all at 4.80 Å and all of the Fe2–Fe2 pairs at 6.97 Å", "energy_meV_per_magnetic_atom": -1.3}, {"order": "spins opposed in 1/4 of the Fe1–Fe2 pairs at 3.19 Å, 3/4 at 4.80 Å and half of the Fe2–Fe2 pairs at 6.97 Å", "energy_meV_per_magnetic_atom": -0.8}, {"order": "parallel spins", "energy_meV_per_magnetic_atom": 0}, {"order": "spins opposed in all of the Fe1–Fe2 pairs at 3.19 Å, all at 4.80 Å and none of the Fe2–Fe2 pairs at 6.97 Å", "energy_meV_per_magnetic_atom": 0.7}]}, "ground_state": {"method": "r²SCAN+U", "program": "dft", "energy_above_hull_meV_per_atom": 0}, "notes_on_the_results": {"notes": ["By their coarse meshes of k-points, the list's energies can be several meV off.", "Spins are parallel out to 3.45 Å, and opposed in all of the Fe1–Fe2 pairs at 4.80 Å and in all of the Fe2–Fe2 pairs at 4.99 Å. The spins form alternating (001) layers, 4.6 Å apart.", "This is the lowest state found from 19 collinear starts. The list's distances and energies, per Fe, are from rougher runs with fewer k-points, on the structure relaxed from parallel spins. With the full k-points, and relaxed only where that promised a gain, this state lies 1.4 meV per Fe below parallel spins. Relaxing this order promised next to no gain, so its structure is the one to which the parallel start relaxed. The list leaves out further states, from −0.5 up.", "The electrons with a U may settle in several states, and this is the lowest that a search found in this cell."]}}